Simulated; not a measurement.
{"formula": "Nb3V", "space_group": "Fm-3m", "property": "optical response and colour of a metal", "method": {"name": "r²SCAN", "program": "dft", "known_error": "In our tests on 21 metals, its reflectance near 633 nm missed the measured one by 4 percentage points in the median, but by 19 to 28 in copper, TiN and AuAl₂, and in an earlier test by 38 in VN."}, "notes": ["The spectrum is that of independent particles, without local fields or spin–orbit coupling. The free electrons' damping isn't calculated, but taken as 0.1 eV. The transitions between bands are smeared by 0.1 eV, and their lifetimes, which would smooth peaks and dips, are left out.", "A reflectance is a flat surface's at normal incidence, and the colour is that of its mirror reflection in daylight. They and ε are means over polarisations. The film is free-standing and has that mean ε, and the sunlight is AM1.5G. The sphere is far smaller than the wavelength, and a value for a range is a mean over photon energy.", "These are the figures of the magnetic order that is given, and can change much with that order. The plasma energy and colour can be far off if the moments are false. Its magnetic order, with its orbitals, has less symmetry than the structure, and so adds to any difference between polarisations. Domains, or warmth, would average that part out.", "The lowest plasmon is taken as the first energy at which ε₁ rises through zero with an ε₂ under 2, or under 5 if that zero is sharp. The strongest peak of energy loss can lie far higher. Over 8 eV ε₁ often grazes zero, so the plasmon can be many eV wide, and another zero could have counted. Its energy hasn't been tested against measurement.", "The remaining notes are on the crystal's structure and ground state.", "r²SCAN can give a metal moments that are too large, or that the real one lacks, and can choose the wrong order."], "caution": "The crystal's structure or ground state is in some doubt; see the notes after the results.", "values": {"unscreened_plasma_energy_of_free_electrons_eV": 4.36, "polarisation_of_plasmon_and_onset": "in the direction in which the crystal conducts best", "lowest_plasmon_eV": 10.47, "interband_onset_eV": null, "reflectance_percent": {"450 nm": 57, "550 nm": 59, "633 nm": 58, "650 nm": 57}, "permittivity_at_633_nm": {"ε1": -1.4, "ε2": 24}, "interband_ε2": {"0.5 eV": 150, "0.75 eV": 98, "1 eV": 56, "1.25 eV": 34, "1.5 eV": 23, "2 eV": 24, "3 eV": 20, "5 eV": 15}, "plasmonic_quality_−ε1/ε2_at_633_nm": 0.06, "colour_CIELAB": {"L*": 81, "a*": 0, "b*": 1, "C*": 1}, "sunlight_absorbed_by_an_opaque_piece_percent": 33, "daylight_through_a_10_nm_film_percent": 18, "width_of_hyperbolic_range_eV": null, "absorption_of_a_small_sphere_in_water_um2_per_um3": {"400 to 700 nm": 12, "700 to 1350 nm": 3.9}, "mean_interband_ε2_from_800_to_2500_nm": 65}, "structure": {"cell": {"a": 6.506}, "sites": [["Nb", "4a", 0, 0, 0], ["Nb", "8c", 0.25, 0.25, 0.25], ["V", "4b", 0.5, 0.5, 0.5]], "relaxed_in": "r²SCAN", "starting_structure": "a calculated one from the Open Quantum Materials Database"}, "ground_state": {"method": "r²SCAN", "program": "dft", "energy_above_hull_meV_per_atom": 57, "magnetic_order": "antiferromagnetic"}, "notes_on_the_results": {"notes": ["The free electrons' plasma energy is 4.36 eV (4.7 at 55° from c, 4.2 at 36° from b and 4.2 at 40° from a). The plasmon is given for light polarised in the direction in which the crystal conducts best. That polarisation's ε₁ first rises through zero at 3.75 eV, but with an ε₂ of 15 that is too damped to count as a plasmon. The lowest zero that is sharp, or has little loss, is the plasmon at 10.47 eV.", "Up to 8 eV, the mean ε₂ of the transitions between bands has local peaks of 20 at 4.4 eV and 4.6 at 7.8 eV. For light polarised in the direction in which the crystal conducts best, the ε₂ of the transitions between bands is already over 1 at 0.3 eV, the lowest energy that is looked at, so no onset is given. A clear window, in which it stays under 1 just above the plasmon, is looked for only where the plasmon lies under 5 eV.", "At 633 nm, by axis, ε is −5.0 + 24i at 55° from c, 0.35 + 24i at 45° from b and 0.35 + 24i at 35° from c. Depending on the polarisation, the reflectance runs from 56 to 61%, a contrast of 5 points.", "The absorption of a small sphere of it in water has no strong, clear peak between 0.5 and 5 eV, but rises to 30 μm² per μm³ by 5 eV. The sphere's plasmon needs ε₁ near −3.5 and a small ε₂.", "From 3.94 eV to 4.08 eV, ε₁ is negative for one polarisation and positive for another, and that is the widest of several such stretches. But to count as hyperbolic it has to be larger in size than ε₂ in both, and no such range is 0.05 eV wide. Within that stretch it comes nearest at 3.99 eV, where ε is −0.49 + 17i at 55° from c and 0.44 + 19i at 45° from a.", "The order of its spins splits polarisations that the structure makes alike, so its contrast between polarisations and any hyperbolic range may owe something to that order, and aren't given as values.", "The remaining notes are on the crystal's structure and ground state.", "In its magnetic order, a distortion strains the crystal by up to 1.1%, which is averaged out in the structure that is given."]}, "run_times": {"this_property": ["r²SCAN single point with independent-particle optics (8 atoms, 864 k-points, 136 bands, k·p interpolation between the k-points, spin-polarised): 82 s on 16 vCPUs (AMD EPYC)."]}}